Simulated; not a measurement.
{"formula": "ZnO", "space_group": "P6_3mc", "property": "the optical frequencies, with the atoms that move in each", "method": {"name": "lattice dynamics at Γ, starting from the crystal as relaxed in r²SCAN+D3", "program": "our DFT code", "run_in": "r²SCAN+D3", "as_run": ["Our DFT code calculated the vibrations at Γ by perturbation theory in r²SCAN+D3, for the relaxed crystal."], "in_general": "The harmonic frequencies at the zone centre of the primitive cell are calculated in the ground state's own method and magnetic order, for a metal or an insulator. They leave out the longitudinal shift, anharmonicity and the rest of the zone, so they can't show that a crystal is stable. Against 15 or more crystals' measurements, r²SCAN's and HSE06's highest frequency was typically 2 or 3% off, more if soft. Our DFT code gives the force constants, or VASP the forces on displaced atoms, from which our own scripts take them. The scripts impose the crystal's symmetry and the acoustic sum rule, and find the modes."}, "notes": ["Our DFT code calculated the vibrations at Γ by perturbation theory in r²SCAN+D3, for the relaxed crystal."], "structure": {"cell": {"a": 3.225, "c": 5.191}, "sites": [["Zn", "2b", "1/3", "2/3", 0], ["O", "2b", "1/3", "2/3", 0.38]], "relaxed_in": "r²SCAN+D3", "starting_structure": "a measured one from the Crystallography Open Database"}, "values": {"lowest_optical_vibration_at_Γ_in_cm⁻¹": 91, "highest_vibration_at_Γ_without_the_longitudinal_shift_in_cm⁻¹": 550}, "notes_on_the_results": {"notes": ["Optical vibrations at Γ in cm⁻¹, each with the element that has the largest share of its kinetic energy: 91 (×2, 85% Zn), 261 (98% Zn), 382 (80% O), 406 (×2, 80% O), 438 (×2, 85% O), 550 (98% O). In a polar crystal these are the transverse frequencies.", "Each element's frequency in cm⁻¹, if one of its atoms moved in every primitive cell, all in step, with the other atoms held, as a root mean square over sites and directions: Zn 198 and O 411. That leaves out the forces between an atom and its own copies, the nearest 3.2 Å away, so an atom that moved alone could be far faster. The root mean square of all the frequencies at Γ, with the three acoustic ones as zero, is 323 cm⁻¹."]}, "run_times": {"this_calculation": ["Our DFT code, r²SCAN+D3 DFPT Γ-point phonons with their ground state (4 atoms, 600 k-points): 97 s on 4 vCPUs (Intel Xeon)."]}}